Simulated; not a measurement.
{"formula": "La6Si2Sb", "space_group": "Immm", "property": "relaxed structure and formation energy", "method": {"name": "r²SCAN", "program": "dft", "known_error": "On alloys and other crystals with few anions or none in our tests, it missed measured formation enthalpies by 0.05 eV per atom and volumes by 1.5% on average. Its competing phases and elements may have used any of our builds. Put on one zero, their energies agreed within 0.13 meV per atom in nine of ten, but about one magnetic run in fifty ended in another state."}, "notes": ["A learned potential took the relaxation's first steps, and DFT finished it. No distortion of lower symmetry was looked for, except any that an order of spins or orbitals brings, so the crystal may be unstable against one.", "The values with spin–orbit coupling rest on a further run, with no atom moved and the spins started along c. All the others leave it out.", "The hull is built from a list of measured and predicted phases of these elements, in the same method. Most of those were relaxed by a learned potential and then loosely by DFT, which in a few left the potential's cell as it was.", "The states at the Fermi level are averaged over about 0.1 eV.", "A label such as La1 counts that element's sites, in the structure's order.", "The formation energy is relative to double hcp La, diamond Si and rhombohedral Sb.", "Our list of phases has no other structure of this formula, so none was compared."], "caution": "Some of these results are doubtful; see the notes after them.", "structure": {"cell": {"a": 9.828, "b": 10.243, "c": 11.023}, "sites": [["La", "8l", 0, 0.293, 0.2382], ["La", "8m", 0.2095, 0, 0.1823], ["La", "8n", 0.2772, 0.3073, 0], ["Si", "4g", 0, 0.118, 0], ["Si", "4i", 0, 0, 0.3907], ["Sb", "2b", 0, 0.5, 0.5], ["Sb", "2d", 0.5, 0, 0.5]], "relaxed_in": "r²SCAN", "before_relaxation": {"source": "a calculated one from the Alexandria database", "space_group": "Immm", "cell": {"a": 9.842, "b": 10.146, "c": 10.906}, "sites": [["La", "8l", 0, 0.292, 0.2433], ["La", "8m", 0.2094, 0, 0.1811], ["La", "8n", 0.276, 0.3074, 0], ["Si", "4g", 0, 0.1205, 0], ["Si", "4i", 0, 0, 0.3903], ["Sb", "2b", 0, 0.5, 0.5], ["Sb", "2d", 0.5, 0, 0.5]]}}, "values": {"formation_energy_eV_per_atom": -0.717, "energy_above_hull_meV_per_atom": 51, "cohesive_energy_eV_per_atom": 4.66, "band_gap_eV": 0.0, "states_at_fermi_level_per_eV_per_atom": 0.74, "unenhanced_sommerfeld_coefficient_mJ_per_K2_per_mol_of_atoms": 1.73, "density_g_per_cm3": 6.05, "volume_Å3_per_atom": 30.82, "magnetic_order": "ferromagnetic", "kind_of_order_is_decided_in_this_method": false, "net_moment_μB_per_formula_unit": 2.42, "formation_energy_with_spin_orbit_eV_per_atom": -0.718, "band_gap_with_spin_orbit_eV": 0.0, "states_at_fermi_level_with_spin_orbit_per_eV_per_atom": 0.72, "dimensions_of_bonding": 3, "is_polar": false, "nearest_neighbours_Å": {"Si–Si": 2.41, "La–Si": 3.09, "La–Sb": 3.36}, "neighbours": {"La1": "2 Si at 3.18 and 3.44 Å, 2 Sb at 3.38 and 3.58 Å and 8 La at 3.66 to 3.79 Å", "La2": "3 Si (1 at 3.09 and 2 at 3.12 Å), 1 Sb at 3.49 Å and 10 La at 3.66 to 4.12 Å", "La3": "3 Si (2 at 3.18 and 1 at 3.34 Å), 2 Sb at 3.36 and 3.83 Å and 9 La at 3.77 to 4.02 Å", "Si1 and Si2": "1 Si at 2.41 to 2.42 Å and 8 La at 3.09 to 3.44 Å", "Sb1": "12 La (4 at 3.49, 4 at 3.58 and 4 at 3.83 Å) [icosahedron]", "Sb2": "8 La (4 at 3.36 and 4 at 3.38 Å) [cube]"}, "shortest_distances_of_other_pairs_Å": {"Si–Sb": 3.91}, "lowest_mixture_of_other_formulas": [{"formula": "La5Si3", "space_group": "I4/mcm", "share_of_atoms": 0.444, "formation_energy_eV_per_atom": -0.676, "structure_is_from": "the Materials Project"}, {"formula": "La5SiSb2", "space_group": "Pnma", "share_of_atoms": 0.444, "formation_energy_eV_per_atom": -1.052, "structure_is_by_analogy": true}, {"formula": "La", "share_of_atoms": 0.111}], "energy_above_that_mixture_meV_per_atom": 51}, "notes_on_the_results": {"notes": ["The magnetic order is undecided, since the lowest states are too close to rank with confidence. DFT often gives a metal weak moments that the real one lacks, so this one's may not be real."]}, "run_times": {"relaxation_and_ground_state": ["The learned potential PET-MAD, first guess at the structure, which DFT may not use (18 atoms): 10 s on 4 vCPUs (AMD EPYC).", "r²SCAN single point, 2 runs (18 atoms): 24 s (72 k-points, light settings) and 46 s (16 k-points, spin-polarised) on 4 vCPUs (AMD EPYC).", "r²SCAN single point, 28 runs (spin-polarised): from 21 s (18 atoms, 4×4×4 k-mesh, light settings) to 4.1 min (18 atoms, 72 k-points, light settings) on 16 vCPUs, summing to 30 min.", "r²SCAN relaxation, 2 runs (spin-polarised): 37 s (18 atoms, 72 k-points, 6 steps) and 2.6 min (36 atoms, 48 k-points, 5 steps) on 16 vCPUs (AMD EPYC).", "r²SCAN single point with band energies (18 atoms, 192 k-points, bands at 90 k-points, spin-polarised): 1.7 min on 16 vCPUs (AMD EPYC).", "r²SCAN single point with density of states (18 atoms, 32 k-points, 256-point k-mesh for the density of states, spin-polarised): 46 s on 16 vCPUs (AMD EPYC).", "r²SCAN+SOC single point with density of states (18 atoms, 32 k-points, 256-point k-mesh for the density of states): 2.3 min on 16 vCPUs (AMD EPYC).", "Together these used 10 vCPU-hours."]}}